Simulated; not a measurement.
{"formula": "AlPO4", "space_group": "P2_1", "property": "Raman spectrum", "method": {"name": "harmonic modes at Γ, from force constants, Born charges and Raman tensors by perturbation theory in r²SCAN, with Placzek's formula for a powder's areas at 532 nm and 300 K, off resonance", "program": "The DFT code, with our own scripts for the modes, their symmetries and their areas", "known_error": "In our tests on 40 insulators, half of 110 measured Raman lines were met within 1.4%, and nine in ten within 7%; the line of largest area was the one that is measured strongest in 8 of 10 crystals (whose spectra we took from memory), and no efficiency was set against a measured one."}, "notes": ["Strongest means of largest area. Widths aren't calculated, and a narrow line may stand taller.", "Only a few kinds of bond are examined in naming a mode's motion, so it may also stretch others.", "Stability away from Γ wasn't calculated.", "The remaining notes are on the crystal's structure and ground state.", "A real form can lie above another if it is made at high pressure or temperature. DFT can also misrank two forms, as r²SCAN puts rutile above anatase, and hcp Co above bcc.", "The gap in r²SCAN is typically 20 to 30% too narrow, by our tests."], "caution": "The crystal's structure or ground state is in some doubt; see the notes after the results.", "structure": {"cell": {"a": 4.982, "b": 8.299, "c": 5.09, "beta": 119.03}, "sites": [["Al", "2a", 0.0743, 0, 0.3319], ["P", "2a", 0.2536, 0.6258, 0.3234], ["O", "2a", 0.0687, 0.5162, 0.418], ["O", "2a", 0.1501, 0.7994, 0.308], ["O", "2a", 0.203, 0.5718, 1.0158], ["O", "2a", 0.4049, 0.1149, 0.4502]], "relaxed_in": "r²SCAN", "starting_structure": "a calculated one from the Materials Project"}, "values": {"lines_allowed_by_symmetry": 33, "strongest_line_cm-1": 260, "strongest_line_percent_of_area": 28, "strongest_line_efficiency_1e-9_per_cm_per_sr": 16, "total_efficiency_1e-9_per_cm_per_sr": 57, "lines": [{"frequency_cm-1": 46, "symmetry": "A", "area_percent_of_strongest": null, "kinetic_energy_and_motion": "O 62%, P 21%, Al 18%; shifts PO₄ groups"}, {"frequency_cm-1": 55, "symmetry": "B", "area_percent_of_strongest": 2, "kinetic_energy_and_motion": "O 99%; turns PO₄ groups"}, {"frequency_cm-1": 81, "symmetry": "A", "area_percent_of_strongest": 26, "kinetic_energy_and_motion": "O 71%, P 15%"}, {"frequency_cm-1": 111, "symmetry": "B", "area_percent_of_strongest": 4, "kinetic_energy_and_motion": "O 97%; turns PO₄ groups"}, {"frequency_cm-1": 168, "symmetry": "A", "area_percent_of_strongest": 25, "kinetic_energy_and_motion": "O 84%"}, {"frequency_cm-1": 200, "symmetry": "B", "area_percent_of_strongest": "<1", "kinetic_energy_and_motion": "O 84%; turns PO₄ groups"}, {"frequency_cm-1": 211, "symmetry": "A", "area_percent_of_strongest": 34, "kinetic_energy_and_motion": "O 84%; turns PO₄ groups"}, {"frequency_cm-1": 260, "symmetry": "A", "area_percent_of_strongest": 100, "kinetic_energy_and_motion": "O 96%; turns PO₄ groups"}, {"frequency_cm-1": 308, "symmetry": "B", "area_percent_of_strongest": "<1", "kinetic_energy_and_motion": "O 79%, P 17%; shifts PO₄ groups"}, {"frequency_cm-1": 355, "symmetry": "A", "area_percent_of_strongest": 20, "kinetic_energy_and_motion": "O 81%, Al 18%; bends PO₄ groups"}, {"frequency_cm-1": 391, "symmetry": "B", "area_percent_of_strongest": 6, "kinetic_energy_and_motion": "O 98%; bends PO₄ groups"}, {"frequency_cm-1": 395, "symmetry": "A", "area_percent_of_strongest": 19, "kinetic_energy_and_motion": "O 86%; bends PO₄ groups"}, {"frequency_cm-1": 406, "symmetry": "B", "area_percent_of_strongest": 3, "kinetic_energy_and_motion": "O 71%, Al 29%; bends PO₄ groups"}, {"frequency_cm-1": 431, "symmetry": "B", "area_percent_of_strongest": 7, "kinetic_energy_and_motion": "Al 47%, O 41%"}, {"frequency_cm-1": 431, "symmetry": "A", "area_percent_of_strongest": 15, "kinetic_energy_and_motion": "O 58%, Al 35%"}, {"frequency_cm-1": 458, "symmetry": "A", "area_percent_of_strongest": 7, "kinetic_energy_and_motion": "O 57%, Al 34%; bends PO₄ groups"}, {"frequency_cm-1": 472, "symmetry": "A", "area_percent_of_strongest": 7, "kinetic_energy_and_motion": "O 76%; bends PO₄ groups"}, {"frequency_cm-1": 473, "symmetry": "B", "area_percent_of_strongest": 2, "kinetic_energy_and_motion": "O 79%; bends PO₄ groups"}, {"frequency_cm-1": 487, "symmetry": "B", "area_percent_of_strongest": "<1", "kinetic_energy_and_motion": "O 47%, Al 47%"}, {"frequency_cm-1": 660, "symmetry": "B", "area_percent_of_strongest": "<1", "kinetic_energy_and_motion": "P 39%, O 31%, Al 30%; bends PO₄ groups"}, {"frequency_cm-1": 696, "symmetry": "A", "area_percent_of_strongest": 1, "kinetic_energy_and_motion": "Al 40%, P 39%, O 21%; stretches Al–O"}, {"frequency_cm-1": 712, "symmetry": "B", "area_percent_of_strongest": "<1", "kinetic_energy_and_motion": "Al 37%, P 33%, O 30%; stretches Al–O"}, {"frequency_cm-1": 712, "symmetry": "A", "area_percent_of_strongest": "<1", "kinetic_energy_and_motion": "Al 37%, P 32%, O 31%; stretches Al–O"}, {"frequency_cm-1": 726, "symmetry": "A", "area_percent_of_strongest": "<1", "kinetic_energy_and_motion": "P 34%, Al 34%, O 32%; stretches Al–O"}, {"frequency_cm-1": 745, "symmetry": "B", "area_percent_of_strongest": "<1", "kinetic_energy_and_motion": "O 41%, Al 32%, P 28%; bends PO₄ groups"}, {"frequency_cm-1": 1103, "symmetry": "A", "area_percent_of_strongest": 8, "kinetic_energy_and_motion": "O 72%, P 27%; stretches P–O antisymmetrically"}, {"frequency_cm-1": 1107, "symmetry": "B", "area_percent_of_strongest": 6, "kinetic_energy_and_motion": "O 68%, P 31%; stretches P–O antisymmetrically"}, {"frequency_cm-1": 1111, "symmetry": "A", "area_percent_of_strongest": 13, "kinetic_energy_and_motion": "O 72%, P 27%; stretches P–O antisymmetrically"}, {"frequency_cm-1": 1115, "symmetry": "A", "area_percent_of_strongest": 19, "kinetic_energy_and_motion": "O 80%, P 20%; stretches P–O"}, {"frequency_cm-1": 1116, "symmetry": "B", "area_percent_of_strongest": 6, "kinetic_energy_and_motion": "O 68%, P 31%; stretches P–O antisymmetrically"}, {"frequency_cm-1": 1152, "symmetry": "B", "area_percent_of_strongest": 1, "kinetic_energy_and_motion": "O 91%; stretches P–O symmetrically"}, {"frequency_cm-1": 1164, "symmetry": "A", "area_percent_of_strongest": 17, "kinetic_energy_and_motion": "O 85%; stretches P–O"}, {"frequency_cm-1": 1263, "symmetry": "B", "area_percent_of_strongest": 2, "kinetic_energy_and_motion": "O 71%, P 28%; stretches P–O antisymmetrically"}], "optical_modes_by_where_symmetry_allows_them": {"Raman and infrared": "17A + 16B"}, "mean_electronic_permittivity": 2.1}, "measured": ["Measured on AlPO4 (P3221): electronic permittivity 2.35 (along c, optical value quoted from Weber's handbook).", "Measured on AlPO4 (P3221): electronic permittivity 2.32 (in the basal plane, optical value quoted from Weber's handbook)."], "ground_state": {"method": "r²SCAN", "program": "dft", "energy_above_hull_meV_per_atom": 10, "magnetic_order": "none"}, "notes_on_the_results": {"notes": ["Its lines under 50 cm⁻¹ aren't counted among the strongest, in the shares or in the efficiencies. They lie close to the laser's own line, and their areas go nearly as the inverse square of an unsure frequency. As calculated, and in percent of the strongest line above 50 cm⁻¹, the area is 22 at 46 cm⁻¹.", "In the vibration at 260 cm⁻¹, with the largest move of an atom taken as 0.1 Å, the first-order changes of length include +0.01 to +0.02 Å for Al–O (1.72 to 1.74 Å long).", "For the three strongest lines above 50 cm⁻¹, the sites with at least 15% of the kinetic energy are: O2 (60%) and O3 (17%) in the A line at 260 cm⁻¹; O3 (24%), O4 (23%) and O2 (23%) in the A line at 211 cm⁻¹; O4 (34%), O1 (33%) and P (15%) in the A line at 81 cm⁻¹. An element's sites are numbered in the structure's order.", "Polar modes are given at their transverse frequencies, with only the Raman area that is scattered within about 15 cm⁻¹ of those. Their longitudinal and oblique waves scatter at other frequencies, up to 1282 cm⁻¹, and are left out of the lines, the total and the shares.", "The remaining notes are on the crystal's structure and ground state.", "The crystal lies 10 meV per atom above another structure of this formula, a measured one (COD 9010367) in space group P3_121."]}, "run_times": {"this_property": ["r²SCAN DFPT Γ-point phonons, permittivity and Born charges with their ground state (12 atoms, 48 k-points, further k-points of its own for the field's response): 69 s on 16 vCPUs (Intel Xeon).", "r²SCAN DFPT Raman tensors and χ⁽²⁾ with their ground state (12 atoms, 24 k-points, 75-point k-mesh for the density and further k-points of its own for the field's response): 57 s on 16 vCPUs (Intel Xeon).", "Together these used 34 vCPU-minutes."]}}